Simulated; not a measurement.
{"fragment": "Ni(iPr-amd)2", "formula": "NiC16H34N4", "covered_by": "H*, 4 in the cell, or 2.6 a nm²", "abbreviations": {"iPr-amd": "N,N'-diisopropylacetamidinate, C8H17N2"}, "face": "NiSi(111)", "about": "Part of a network of reactions for the thermal atomic layer deposition of NiSi on itself. The slab was cut from the crystal at rev-vdW-DF2's lattice (a = 5.156, b = 3.364, c = 5.600 Å), and is 8.2 Å thick, with its lowest 57% of atoms held and Ni and Si outermost. In rev-vdW-DF2 it had the lowest surface energy, by only 1 to 3%, of 39 endings of 9 low-index faces that aren't polar, each in its smallest cell, at chemical potentials midway between those of the film's equilibria with its two neighbouring solids. In rev-vdW-DF2's tests of this slab with Cl, CO and an adatom, a finer k-mesh than the energies' moved an energy of adsorption by up to 0.01 eV (0.8%), a wider cell (where the site was the same) by 0.009 eV (0.7%), and more held layers by 0.03 eV (2.3%), where the percentages are of those energies' mean size.", "method": "Plane-wave PAW DFT in our DFT code. rev-vdW-DF2 made the structures and vibrations, from starts that learned potentials proposed, and r²SCAN+rVV10, optB88-vdW and RPBE are single points on those structures. optB88-vdW is close kin to rev-vdW-DF2, so their agreement shows little. RPBE has no dispersion, so it binds large fragments too weakly, to the slab and to each other. A star marks what is adsorbed. Energies are electronic, with no zero-point energy unless they say so. PET-MAD ran with D3 dispersion. The slab is Ni56Si64, with its lowest 68 atoms held, in a cell of 1.54 nm² by 27.5 Å, with a dipole correction. Its k-mesh is 2×2 shifted for structures and 3×3 shifted for energies, which are extrapolated from a Gaussian smearing of 0.2 eV. Each energy had a search for lower electronic states. rev-vdW-DF2's also tested for a magnet, and the other methods have spin only where it found one. In a bond or a structure the slab's atoms are marked (s) and the layer's (l), and z is from the slab's highest atom under the layer alone. Atoms count as bonded within 1.22 times the sum of their covalent radii plus 0.1 Å, and hollows of different stacking aren't told apart. Wavenumbers are with the slab held still, so by the reduced mass the stretch of a bond to one of its atoms is too low, by up to about half where that atom is much the lighter. The layer is held still too, so the stretch of a heavy atom's bond to one of its light atoms can be several times too low. The layer's copies are spectators, and whatever the equation names is added to them. Every structure has that same count, which stay whole on the slab but are arranged anew, and its energy is taken against the layer alone, as its own search arranged it, which needn't be the lowest way. What is added can squeeze the spectators into the rest of a small cell, which can cost more than on a wide face at this coverage. Only a metal atom that is added, bare or in a complex, may bond to spectators, and not if one of its ligands is their like. Any other bond to one counts as another species, and so as another step. Whether such a layer would form, or last at a process's temperature, isn't tested here.", "the_layer_alone_in_rev-vdW-DF2": {"copies_by_their_bonds": {"H to 1 Si": 4}}, "known_errors": ["Against 9 binding energies of H, O and small molecules on Ru, Rh and Ir, derived from measurements, the mean absolute error was 0.33 eV (29% of the mean size) in rev-vdW-DF2, 0.49 (43%) in r²SCAN+rVV10, 0.33 (29%) in optB88-vdW and 0.29 (25%) in RPBE. In rev-vdW-DF2, all of them were too strong. RPBE's error is mostly that of NH₃ and two alkanes, which it binds too weakly or not at all. In rev-vdW-DF2, 7 differences between them of over 0.2 eV (0.61 on average) were 25% off, and 100% had the right sign. So rev-vdW-DF2 missed our pass mark (0.2 eV and 25%, with differences under 50% off and 85% right in sign). Trends between faces are barely tested. No measured case had a halogen, a precursor or a large ligand, or was on Mo or a compound.", "In all 26 whole reactions that were checked against tabulated enthalpies (of metal halides, carbonyls and RuO₄), all four methods put the way from the gaseous precursor to the film too far uphill, by a mean 1.6 to 1.9 eV a molecule (47% to 57% of the mean size). Their spread doesn't show this error, and how it's shared among the steps is unknown.", "That check is of clean faces. Among spectators only two values were checked, water's binding among O on Ru and CO's barrier to burning among O on Rh (with 0.44 of a layer, against the measured 0.5), and the mean absolute error was 0.18 eV (20% of the mean size) in rev-vdW-DF2, 0.33 (37%) in r²SCAN+rVV10, 0.18 (21%) in optB88-vdW and 0.27 (30%) in RPBE. These are too few for a pass.", "A lower arrangement may exist. A fragment that is no step's reactant has seldom had such a start.", "Of 161 random states and tops on covered faces, a search twice as long from another seed found one lower by over 0.1 eV for 29 (18%), by 1.12 eV at most, and only a higher one for 25. It found one for 1 of the 2 that had none.", "In 14 random cases with no spin in the narrower cells, VASP's r²SCAN+rVV10 gave the saddles' heights over their two ends within 0.008 eV of this program's on average (1.0% of their mean size), and 0.04 eV at worst."], "search": "The learned potential PET-MAD relaxed 56 starts, and then 72 changes to the lowest. The starts brought the free molecule down onto the layer or into a hole in it, or took its poses from the clean face, so a lower form may lie behind a barrier. One more had DFT's state on the clean face, held while the spectators settled. Another learned potential relaxed the lowest again. DFT relaxed 7 of the proposed structures. The given state is from one that was taken from the path of a step.", "reaction": "Ni(iPr-amd)2(g) → Ni(iPr-amd)2*", "its_energy_eV": {"covered": {"rev-vdW-DF2": -3.51, "r²SCAN+rVV10": -3.79, "optB88-vdW": -3.78, "RPBE": -0.01, "range": "3.78 eV, 136% of their mean size (0.28 eV without RPBE)", "signs": "too near zero to tell"}, "clean": {"rev-vdW-DF2": -3.56, "r²SCAN+rVV10": -3.88, "optB88-vdW": -3.8, "RPBE": -0.1}}, "rise_from_the_clean_face_eV": {"rev-vdW-DF2": 0.05, "r²SCAN+rVV10": 0.09, "optB88-vdW": 0.02, "RPBE": 0.09, "range": "0.07 eV, of values near zero (0.07 eV without RPBE)", "signs": "too near zero to tell"}, "entrance": "PET-MAD pressed the molecule through the layer onto the slab and lifted it off in several ways, and DFT relaxed only the highest point of the lowest one or two, with the height of its centre held and springs that keep its bonds from stretching far, which can raise it. A point whose layer then moved by over 0.8 Å is passed over, so the easiest way in may be lower. It lay 3.0 Å from the slab, and at -1.01 eV against the free molecule in rev-vdW-DF2. So no clear barrier over the gas was seen, but the potential may hide one further in.", "in_rev-vdW-DF2": {"bonded": "Ni to 3 Si; N to 1 Si (×2)", "bonded_on_the_clean_face": "Ni to 2 Ni and 3 Si; N to 1 Si (×2)", "bonds_to_the_slab_Å": {"Ni1–Si(s)": [2.26, 2.29, 2.38], "N18–Si(s)": [1.85], "N34–Si(s)": [1.8]}, "own_bonds_Å": {"C2–C6": 1.52, "Ni1–N7": 2.21, "C6–N7": 1.31, "N7–C8": 1.5, "C8–C10": 1.52, "C8–C14": 1.55, "C6–N18": 1.38, "N18–C19": 1.49, "C19–C21": 1.53, "C19–C25": 1.53, "C29–C33": 1.51, "C33–N34": 1.38, "N34–C35": 1.5, "C35–C37": 1.54, "C35–C41": 1.53, "Ni1–N45": 2.11, "C33–N45": 1.32, "N45–C46": 1.5, "C46–C48": 1.53, "C46–C52": 1.54}, "bader_charge_e": -1.4, "bader_charges_e": {"Ni1": 0.04, "C2": 0.01, "C6": 1.0, "N7": -1.07, "C8": 0.31, "C10": 0.02, "C14": 0.02, "N18": -1.36, "C19": 0.33, "C21": 0.02, "C25": 0.01, "C29": 0.02, "C33": 1.0, "N34": -1.39, "C35": 0.31, "C37": 0.01, "C41": 0.02, "N45": -1.09, "C46": 0.32, "C48": 0.03, "C52": 0.01}, "work_function_eV": {"the_layer_alone": 4.91, "with_it": 3.48}, "to_the_nearest_spectators_Å": ["H38–H(l) 2.25", "H47–H(l) 2.25", "H28–H(l) 2.36"], "structure_Å": "Ni1 0.00 0.00 1.14; C2 3.60 0.19 3.66; H3 3.35 0.58 4.66; H4 3.95 -0.84 3.78; H5 4.43 0.78 3.26; C6 2.41 0.26 2.72; N7 1.51 -0.69 2.60; C8 1.84 -2.00 3.24; H9 2.83 -2.29 2.84; C10 0.89 -3.13 2.86; H11 1.32 -4.08 3.21; H12 0.77 -3.21 1.77; H13 -0.09 -3.02 3.33; C14 1.94 -1.97 4.79; H15 1.10 -2.50 5.25; H16 2.87 -2.46 5.13; H17 1.94 -0.95 5.20; N18 2.30 1.38 1.93; C19 2.50 2.72 2.55; H20 2.13 3.41 1.76; C21 1.56 2.89 3.74; H22 1.55 3.95 4.06; H23 0.54 2.60 3.47; H24 1.88 2.29 4.60; C25 3.93 3.15 2.86; H26 4.64 2.80 2.09; H27 4.28 2.80 3.84; H28 3.98 4.25 2.87; C29 -3.24 1.65 3.90; H30 -3.01 2.56 4.46; H31 -3.12 0.81 4.58; H32 -4.30 1.70 3.59; C33 -2.36 1.55 2.67; N34 -2.49 2.60 1.79; C35 -2.77 4.00 2.26; H36 -2.73 4.57 1.31; C37 -4.16 4.30 2.85; H38 -4.95 3.70 2.37; H39 -4.39 5.36 2.65; H40 -4.21 4.14 3.94; C41 -1.64 4.55 3.12; H42 -1.54 4.02 4.08; H43 -0.68 4.49 2.59; H44 -1.84 5.61 3.34; N45 -1.59 0.51 2.43; C46 -1.74 -0.74 3.24; H47 -1.12 -1.46 2.68; C48 -1.10 -0.63 4.63; H49 -0.11 -0.16 4.55; H50 -0.97 -1.64 5.05; H51 -1.70 -0.05 5.34; C52 -3.14 -1.36 3.27; H53 -3.64 -1.22 2.30; H54 -3.05 -2.44 3.44; H55 -3.80 -0.95 4.05; Si(s) -1.45 0.20 -0.58; Si(s) 1.75 1.28 0.16; Si(s) 1.22 -1.34 -0.27; Si(s) -2.45 2.38 0.00; H(l) -5.95 2.01 1.28; H(l) -1.65 -3.23 1.40; H(l) 2.97 5.82 1.41"}, "notes": ["Ni(iPr-amd)2* is bound differently on the clean face (Ni to 2 Ni and 3 Si; N to 1 Si (×2)), so the two faces' values are of unlike states."], "run_times": ["a search for a fragment's layers with the learned potential PET-MAD (157 atoms): 5,716 s on 16 vCPUs (Intel Xeon).", "anneals by molecular dynamics, and relaxations with a learned potential, and not DFT (124 atoms): 100 s on one shared H100.", "relaxations with a learned potential, and not DFT, 2 runs (124 to 179 atoms): 1 to 2 s each on one shared H100.", "rev-vdW-DF2 relaxation of a slab in our DFT code, 12 runs (124 to 179 atoms): 77 to 2,321 s each on 16 vCPUs (AMD EPYC, Intel Xeon).", "rev-vdW-DF2 single point on a slab in our DFT code, with a search for lower electronic states, 6 runs (124 to 179 atoms): 52 to 919 s each on 16 vCPUs (AMD EPYC, Intel Xeon).", "a search for a fragment's poses with the learned potential PET-MAD (175 atoms): 8,866 s on 16 vCPUs (Intel Xeon).", "a search for a fragment's poses among spectators with the learned potential PET-MAD (179 atoms): 3,444 s on 16 vCPUs (AMD EPYC).", "a search for spectators' places around a held fragment with the learned potential PET-MAD (179 atoms): 193 s on 16 vCPUs (AMD EPYC).", "r²SCAN+rVV10 single point on a slab in our DFT code, with a search for lower electronic states, 3 runs (124 to 179 atoms): 301 to 344 s each on 16 vCPUs (AMD EPYC, Intel Xeon).", "optB88-vdW single point on a slab in our DFT code, with a search for lower electronic states, 3 runs (124 to 179 atoms): 85 to 155 s each on 16 vCPUs (AMD EPYC, Intel Xeon).", "RPBE single point on a slab in our DFT code, with a search for lower electronic states, 3 runs (124 to 179 atoms): 99 to 105 s each on 16 vCPUs (Intel Xeon).", "rev-vdW-DF2 force constants of an adsorbate by finite differences in our DFT code, 10 runs (179 atoms): 1,045 to 4,172 s each on 16 vCPUs (AMD EPYC, Intel Xeon).", "rev-vdW-DF2 relaxation with a molecule's height held in our DFT code, with the learned potential PET-MAD choosing the steps (179 atoms): 2,258 s on 16 vCPUs (Intel Xeon).", "rev-vdW-DF2 single point on a slab in our DFT code, with a search for lower electronic states (179 atoms): 296 s on 32 vCPUs (AMD EPYC).", "r²SCAN+rVV10 single point on a slab in our DFT code, with a search for lower electronic states (179 atoms): 502 s on 32 vCPUs (AMD EPYC).", "optB88-vdW single point on a slab in our DFT code, with a search for lower electronic states (179 atoms): 420 s on 32 vCPUs (AMD EPYC).", "RPBE single point on a slab in our DFT code, with a search for lower electronic states (179 atoms): 247 s on 32 vCPUs (AMD EPYC)."]}